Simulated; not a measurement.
{"formula": "Ca4RhPt", "space_group": "C2/c", "property": "orbital make-up of the electronic states", "method": {"name": "r²SCAN, with Löwdin's projections of the states", "program": "our DFT code", "known_error": "In our tests on 61 crystals, our DFT code and VASP agreed within 0.05 eV on a centre and 1 point on a share nine times in ten, but another choice of orbitals often changes a share by 10 to 60% of itself, and typically moves a centre by 0.1 eV, or by 0.3 for an early metal's d and 0.7 for a metal's p."}, "notes": ["Our DFT code projects the states on free atoms' orbitals, made orthogonal by Löwdin's method, and our own script averages over energy, so counts and shares are approximate.", "A shell's centre is the mean energy of the middle 80% of its filled states, over all its element's atoms, and its marks are the means around their 10% and 90% points. Its count includes its share of the bonds, so a formally empty shell has one too.", "Energies are from the Fermi level, and states are counted down to −12 eV. A shell may have gaps between its marks, so its centre is a mean and needn't be a level. Weight in a distant band can pull a mark far out, and the centre too.", "Densities of states are of both spins, and are converged to about 5%, except beside narrow peaks and in dips. Those at the Fermi level are averaged over about 0.1 eV, so beside a steep edge they take in its tail.", "The empty d shell of Ca is projected on for the shares, and not for the counts.", "The d shell of Ca is wide enough to take in part of the neighbours' states, so its weight at the Fermi level can be too high.", "These states are calculated without spin–orbit coupling, which would split Pt 5d."], "caution": "Some of these results are doubtful; see the notes after them.", "values": {"filled_shells": {"Rh 4d": {"electrons_per_atom": 9.0, "centre_eV": -1.81, "lower_mark_eV": -2.4, "upper_mark_eV": -1.1}, "Pt 5d": {"electrons_per_atom": 9.6, "centre_eV": -2.96, "lower_mark_eV": -3.2, "upper_mark_eV": -2.6}}, "states_at_the_fermi_level_per_eV_per_atom": 0.45, "mean_states_per_eV_per_atom_in_ranges_from_the_fermi_level": {"−1.5 to 0 eV": 0.55, "−0.3 to 0 eV": 0.42, "0 to 0.3 eV": 0.42, "0 to 1.5 eV": 0.64}, "shares_at_the_fermi_level_percent": {"Ca 3d": 48, "Rh 4d": 9, "Pt 5d": 3, "the rest": 41}, "states_at_the_fermi_level_per_eV_per_atom_of_its_element": {"Ca 3d": 0.32, "Rh 4d": 0.23, "Pt 5d": 0.076}}, "structure": {"cell": {"a": 9.143, "b": 13.32, "c": 6.402, "beta": 124.13}, "sites": [["Ca", "8f", 0.1274, 0.1774, 0.0943], ["Ca", "8f", 0.1994, 0.4429, 0.2637], ["Rh", "4e", 0, 0.0033, 0.25], ["Pt", "4e", 0, 0.6366, 0.25]], "relaxed_in": "r²SCAN", "starting_structure": "a calculated one from the Alexandria database"}, "ground_state": {"method": "r²SCAN", "program": "our DFT code", "energy_above_hull_meV_per_atom": 0, "magnetic_order": "none"}, "notes_on_the_results": {"notes": ["Within 1.5 eV of the Fermi level the density of states, per eV and atom and averaged over about 0.1 eV, is highest (1.08) at the upper end of that range. Within 1.5 eV of the Fermi level it is lowest (0.37) at −0.45 eV.", "The rest of the states lies in shells that aren't named, such as most elements' outer s, or in no orbital, as between the atoms. At the Fermi level it is so large that the named shells are a poor description. Most metals' empty p shells aren't projected on, so their neighbours' counts and shares take in part of that weight."]}, "run_times": {"this_property": ["Our DFT code, r²SCAN single point with density of states, 2 runs (12 atoms, 6×6×6 k-mesh, 12×12×12 k-mesh for the density of states): 79 s each on 16 vCPUs (AMD EPYC).", "Of these, the runs added for the analysis of the shells (methods run: r²SCAN) used 21 vCPU-minutes.", "Of these, the runs added for the analysis of the Fermi level (methods run: r²SCAN) used 21 vCPU-minutes.", "A calculation may also rest on runs that weren't added for it."]}}